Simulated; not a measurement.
{"formula": "K2BiCu3F12", "space_group": "C2/m", "property": "relaxed structure and formation energy", "method": {"name": "r²SCAN+U (U = 3 eV on Cu)", "program": "dft", "known_error": "On oxides, oxysalts and halides of mono- and divalent Cu in our tests, each left out of the fit of its elements' energies, it missed measured formation enthalpies by 0.02 eV per atom on average. Its competing phases and elements may have used any of our builds. Put on one zero, their energies agreed within 0.13 meV per atom in nine of ten, but about one magnetic run in fifty ended in another state."}, "notes": ["A learned potential took the relaxation's first steps, and DFT finished it. No distortion of lower symmetry was looked for, except any that an order of spins or orbitals brings, so the crystal may be unstable against one.", "The values with spin–orbit coupling rest on a further run, with no atom moved and the spins started along c. All the others leave it out. In our tests on four compounds of Pb, formation energies lay 0.12 eV per atom below measured enthalpies on average without the coupling, and 0.03 below with it.", "The hull is built from a list of measured and predicted phases of these elements, in the same method. Most of those were relaxed by a learned potential and then loosely by DFT, which in a few left the potential's cell as it was.", "The energies of the metals with a U, and of O₂, F₂ and Cl₂, each have a shift that is fitted to measured formation enthalpies.", "A label such as Cu1 counts that element's sites, in the structure's order.", "The formation energy is relative to bcc K, rhombohedral Bi, Cu's fitted energy and F₂'s fitted energy.", "Our list of phases has no other structure of this formula, so none was compared.", "Its gap is called direct or indirect in the zone of the magnetic cell, which is twice as large as the crystal's primitive cell and folds its bands.", "In our tests on five chlorides and bromides, the gap in r²SCAN with a U was up to 1.5 eV too narrow. We have tested no fluoride, whose gap may be several eV too narrow.", "r²SCAN+U can choose the wrong magnetic order, or give one to a crystal that really has none.", "Where Cu is beyond divalent, the gap and the moments can be false: r²SCAN with a U gave both to LaCuO₃, whose films are paramagnetic metals (Wang et al., arXiv:2504.07369, 2025).", "With a U, an order of the d orbitals can distort a crystal far more than it really does."], "caution": "Some of these results are doubtful; see the notes after them.", "structure": {"cell": {"a": 13.534, "b": 6.487, "c": 6.722, "beta": 118.98}, "sites": [["K", "4i", 0.3309, 0, 0.1089], ["Bi", "2a", 0, 0, 0], ["Cu", "2c", 0, 0, 0.5], ["Cu", "4f", 0.25, 0.25, 0.5], ["F", "4i", 0.1562, 0, 0.5962], ["F", "4i", 0.3279, 0, 0.5061], ["F", "8j", 0.0214, 0.1971, 0.7234], ["F", "8j", 0.1599, 0.2147, 0.1757]], "relaxed_in": "r²SCAN+U (U = 3 eV on Cu)", "before_relaxation": {"source": "a calculated one from the Alexandria database", "space_group": "R-3m", "cell": {"a": 7.528, "c": 16.527}, "sites": [["K", "6c", 0, 0, 0.3857], ["Bi", "3a", 0, 0, 0], ["Cu", "9d", 0.5, 0, 0.5], ["F", "18h", 0.1266, 0.8734, 0.1506], ["F", "18h", 0.1611, 0.8389, 0.7151]]}}, "values": {"formation_energy_eV_per_atom": -2.274, "energy_above_hull_meV_per_atom": 32, "band_gap_eV": 1.46, "gap_is_direct": false, "least_direct_gap_eV": 1.52, "density_g_per_cm3": 4.54, "volume_Å3_per_atom": 14.34, "magnetic_order": "antiferromagnetic", "kind_of_order_is_decided_in_this_method": true, "net_moment_μB_per_formula_unit": 0.0, "formation_energy_with_spin_orbit_eV_per_atom": -2.24, "band_gap_with_spin_orbit_eV": 1.46, "dimensions_of_bonding": 3, "is_polar": false, "nearest_neighbours_Å": {"Cu–F": 1.89, "Bi–F": 2.35, "K–F": 2.63}, "neighbours": {"K": "8 F at 2.63 to 3.09 Å", "Bi": "8 F (4 at 2.35 and 4 at 2.39 Å) [BiF₈ cube]", "Cu1": "6 F at 1.89 Å [CuF₆ octahedron, angles 85 to 95°]", "Cu2": "6 F (2 at 1.92, 2 at 1.93 and 2 at 2.34 Å) [CuF₆ octahedron, uneven bonds, angles 77 to 103°]", "F1": "3 Cu (1 at 1.89 and 2 at 2.34 Å) and 1 K at 3.09 Å", "F2": "2 Cu at 1.92 Å (115° apart) and 1 K at 2.69 Å", "F3": "1 Cu at 1.89 Å, 1 Bi at 2.39 Å and 1 K at 2.63 Å", "F4": "1 Cu at 1.93 Å, 1 Bi at 2.35 Å (Cu–F–Bi 124°) and 2 K at 2.71 and 2.92 Å"}, "shortest_distances_of_other_pairs_Å": {"Cu–Cu": 3.24, "Bi–Cu": 3.36, "K–Cu": 3.68, "K–K": 3.79}, "lowest_mixture_of_other_formulas": [{"formula": "CuF2", "space_group": "P2_1/c", "share_of_atoms": 0.354, "formation_energy_eV_per_atom": -1.878, "structure_is_from": "the Materials Project"}, {"formula": "K2BiF7", "space_group": "P2_1/c", "share_of_atoms": 0.278, "formation_energy_eV_per_atom": -2.577, "structure_is_by_analogy": true}, {"formula": "KCuF3", "space_group": "I4/mcm", "share_of_atoms": 0.243, "formation_energy_eV_per_atom": -2.417, "structure_is_from": "the Materials Project"}, {"formula": "KBi4F13", "space_group": "I-4", "share_of_atoms": 0.125, "formation_energy_eV_per_atom": -2.702, "structure_is_by_analogy": true}], "energy_above_that_mixture_meV_per_atom": 32}, "notes_on_the_results": {"notes": ["The crystal's relaxation began in space group R-3m with 18 atoms in the primitive cell, and didn't keep that symmetry.", "Through its 8 F, Bi shares edges with 2 Cu, and corners with 4 Cu. Through its 6 F, Cu1 shares edges with 2 Bi, and corners with 4 Cu (Cu–F–Cu 125°). Through its 6 F, Cu2 shares edges with 2 Cu, and corners with 2 Bi and 2 Cu (Cu–F–Cu 125°). That count leaves out K.", "Occupations of the d shells' natural orbitals, out of 1 for each spin, with U = 3 eV on Cu: Cu1, majority 0.99 × 5 and minority 0.99 × 3, 0.46, 0.39; Cu2, majority 1.00 × 2, 0.99 × 3 and minority 1.00, 0.99 × 2, 0.98, 0.22.", "The electrons with a U may settle in several states, and this is the lowest that a search found in this cell. The orbitals with a U have less symmetry than the starting structure, and the atoms were free to follow."]}, "run_times": {"relaxation_and_ground_state": ["The learned potential PET-MAD, first guess at the structure, which DFT may not use (18 atoms): 17 s on 4 vCPUs (AMD EPYC).", "r²SCAN+U single point, 3 runs (18 atoms): from 35 s to 64 s (both of those: 50 k-points, spin-polarised) on 4 vCPUs (Intel Xeon), summing to 2.3 min.", "r²SCAN+U search for the lowest filling of the orbitals, 2 runs (spin-polarised, light settings): 38 s (36 atoms, 9 k-points) and 83 s (18 atoms, 2×2×2 k-mesh) on 4 vCPUs (Intel Xeon).", "r²SCAN+U single point, 11 runs (18 atoms, spin-polarised): from 24 s (50 k-points) to 60 s (98 k-points, light settings) on 4 vCPUs (Intel Xeon), summing to 7.7 min.", "r²SCAN+U single point, 21 runs (spin-polarised): from 11 s (36 atoms, 16 k-points, light settings) to 1.9 min (36 atoms, 64 k-points, light settings) on 16 vCPUs, summing to 11 min.", "r²SCAN+U relaxation, 4 runs (18 atoms, spin-polarised): from 43 s (72 k-points, 2 steps) to 2.8 min (180 k-points, 22 steps) on 16 vCPUs (Intel Xeon), summing to 6.3 min.", "r²SCAN+U single point with band energies, 3 runs (36 atoms, spin-polarised): from 27 s (15 k-points, bands at 10 k-points) to 2.0 min (98 k-points, bands at 64 k-points) on 16 vCPUs (Intel Xeon), summing to 3.1 min.", "r²SCAN+U+SOC single point with band energies (36 atoms, 15 k-points, bands at 10 k-points): 98 s on 16 vCPUs (Intel Xeon).", "Together these used 6.8 vCPU-hours."]}}